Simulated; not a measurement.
{"series": "On fluorinated wurtzite ZnO(10-10), with 11.9 F per nm², AlCl(CH₃)₂ hands one CH₃ after another to one Zn atom", "what_changes": "the number that the atom has already", "about": "These values are gathered from the members' own records, and the series may have further members that aren't given here. A pair of members is compared in the methods that have both. The methods disagree on it if two put it in opposite orders, each by more than any stated margin, and it's otherwise too close to tell if one is within that margin. Signs are counted likewise. A percentage is null where the mean size is within the margin. Agreement between methods doesn't show that they're right.", "quantities": [{"quantity": "the adsorption energy, in eV", "methods_and_checks": ["A model of a step in thermal atomic layer etching. Materials and reagents are varied systematically, so this pair needn't be a known or workable etch. A star marks what is bound to the surface. Each gas is the one written molecule, though some would condense or form dimers, as those of Al and Ga do strongly. Plane-wave PAW DFT on slabs in the DFT code, with no zero-point terms. A learned potential proposed the structures, r²SCAN+rVV10 converged them, and any other method is a single point on those. This sort missed our check against the temperatures at which chlorosilanes begin to exchange Cl for F on fluoride powders, which tests only an order. Over 14 cases, the path's highest point over the free reagent in r²SCAN+rVV10 put 16 of 22 like pairs (73%) in the measured order, where the mark was 75% and chance gives 50%. No other reagent or sort of surface was tested. Si(CH₃)₄, which doesn't react, lay above SiCl₄ on 5 of the 5 fluorides that have both values, where the mark was 5 of 6. No single step's measured barrier was found. RPBE has no dispersion term, so can put a state that dispersion binds, as it does a large adsorbed molecule, far too high. The methods' agreement is therefore also counted without it. A search with twice the effort and another seed led DFT to a highest saddle or a product over 0.1 eV lower in 8 of 28 repeated cases (by up to 1.19 eV), and to another sort of outcome in 3. On bare oxides alone, it found a lower one in 4 of 7. "], "members": [{"member": "0", "note": "F* + AlCl(CH₃)₂ → CH₃* + AlFCl(CH₃). The gas is bound as an adduct, by its Al to the surface's F. It's on the prepared surface, which can rebuild to a lower form. Its own record lists a doubt.", "r²SCAN+rVV10": -2.04, "HSE06-D3(BJ)": -1.95, "rev-vdW-DF2": -1.69, "RPBE": -0.59}, {"member": "1", "note": "F* + AlCl(CH₃)₂ → CH₃* + AlFCl(CH₃). The gas is bound as an adduct, by its Al to the surface's F. It's on the prepared surface, which can rebuild to a lower form. Its starting surface lies 0.2 eV above its lowest form. Before this step the metal atom has already moved 4.5 Å from its site. Its own record lists a doubt.", "r²SCAN+rVV10": -2.07, "HSE06-D3(BJ)": -2.14, "rev-vdW-DF2": -1.84, "RPBE": -1.03}], "agreement": {"margin": 0.03, "all methods but RPBE": {"on_each_member's_sign": {"agree": 2, "disagree": 0}, "on_each_pair's_order": {"agree": 0, "disagree": 0, "too_close_to_tell": 1}}, "all methods": {"on_each_member's_sign": {"agree": 2, "disagree": 0}, "on_each_pair's_order": {"agree": 0, "disagree": 0, "too_close_to_tell": 1}}, "HSE06-D3(BJ) against r²SCAN+rVV10": {"on_each_member's_sign": {"agree": 2, "disagree": 0}, "on_each_pair's_order": {"agree": 0, "disagree": 0, "too_close_to_tell": 1}, "mean_difference": 0.01, "mean_absolute_difference_as_percent_of_the_mean_size": 3.9, "mean_absolute_difference_in_changes_between_members_as_percent_of_their_mean_size": null}, "rev-vdW-DF2 against r²SCAN+rVV10": {"on_each_member's_sign": {"agree": 2, "disagree": 0}, "on_each_pair's_order": {"agree": 0, "disagree": 0, "too_close_to_tell": 1}, "mean_difference": 0.29, "mean_absolute_difference_as_percent_of_the_mean_size": 14.1, "mean_absolute_difference_in_changes_between_members_as_percent_of_their_mean_size": null}, "RPBE against r²SCAN+rVV10": {"on_each_member's_sign": {"agree": 2, "disagree": 0}, "on_each_pair's_order": {"agree": 0, "disagree": 0, "too_close_to_tell": 1}, "mean_difference": 1.25, "mean_absolute_difference_as_percent_of_the_mean_size": 60.6, "mean_absolute_difference_in_changes_between_members_as_percent_of_their_mean_size": null}}}, {"quantity": "the reaction energy, in eV", "methods_and_checks": ["A model of a step in thermal atomic layer etching. Materials and reagents are varied systematically, so this pair needn't be a known or workable etch. A star marks what is bound to the surface. Each gas is the one written molecule, though some would condense or form dimers, as those of Al and Ga do strongly. Plane-wave PAW DFT on slabs in the DFT code, with no zero-point terms. A learned potential proposed the structures, r²SCAN+rVV10 converged them, and any other method is a single point on those. This sort missed our check against the temperatures at which chlorosilanes begin to exchange Cl for F on fluoride powders, which tests only an order. Over 14 cases, the path's highest point over the free reagent in r²SCAN+rVV10 put 16 of 22 like pairs (73%) in the measured order, where the mark was 75% and chance gives 50%. No other reagent or sort of surface was tested. Si(CH₃)₄, which doesn't react, lay above SiCl₄ on 5 of the 5 fluorides that have both values, where the mark was 5 of 6. No single step's measured barrier was found. RPBE has no dispersion term, so can put a state that dispersion binds, as it does a large adsorbed molecule, far too high. The methods' agreement is therefore also counted without it. A search with twice the effort and another seed led DFT to a highest saddle or a product over 0.1 eV lower in 8 of 28 repeated cases (by up to 1.19 eV), and to another sort of outcome in 3. On bare oxides alone, it found a lower one in 4 of 7. "], "members": [{"member": "0", "note": "F* + AlCl(CH₃)₂ → CH₃* + AlFCl(CH₃). It's on the prepared surface, which can rebuild to a lower form. The surface after is in the lowest form that was found with the ligand on that atom, and not the path's own. In that form the metal atom has moved by 4.5 Å, and the value includes that. In that form, 1 of the surface's own O has changed site. That state's energy includes this, on which the methods can differ much. Its own record lists a doubt.", "r²SCAN+rVV10": -0.73, "rev-vdW-DF2": -0.8, "RPBE": -0.77, "HSE06-D3(BJ)": -0.64}, {"member": "1", "note": "F* + AlCl(CH₃)₂ → CH₃* + AlFCl(CH₃). It's on the prepared surface, which can rebuild to a lower form. Before this step the metal atom has already moved 4.5 Å from its site. The surfaces before and after are each in the lowest form that was found with the ligand on that atom, and not the path's own. In that form the metal atom has moved by 5.8 Å, and the value includes that. In that form, 1 of the surface's own O has changed site. That state's energy includes this, on which the methods can differ much. Its own record lists a doubt.", "r²SCAN+rVV10": -0.24, "rev-vdW-DF2": -0.23, "RPBE": -0.16, "HSE06-D3(BJ)": -0.29}], "agreement": {"margin": 0.03, "all methods but RPBE": {"on_each_member's_sign": {"agree": 2, "disagree": 0}, "on_each_pair's_order": {"agree": 1, "disagree": 0}}, "all methods": {"on_each_member's_sign": {"agree": 2, "disagree": 0}, "on_each_pair's_order": {"agree": 1, "disagree": 0}}, "rev-vdW-DF2 against r²SCAN+rVV10": {"on_each_member's_sign": {"agree": 2, "disagree": 0}, "on_each_pair's_order": {"agree": 1, "disagree": 0}, "mean_difference": -0.03, "mean_absolute_difference_as_percent_of_the_mean_size": 8.2, "mean_absolute_difference_in_changes_between_members_as_percent_of_their_mean_size": 16.3}, "HSE06-D3(BJ) against r²SCAN+rVV10": {"on_each_member's_sign": {"agree": 2, "disagree": 0}, "on_each_pair's_order": {"agree": 1, "disagree": 0}, "mean_difference": 0.02, "mean_absolute_difference_as_percent_of_the_mean_size": 14.4, "mean_absolute_difference_in_changes_between_members_as_percent_of_their_mean_size": 28.6}, "RPBE against r²SCAN+rVV10": {"on_each_member's_sign": {"agree": 2, "disagree": 0}, "on_each_pair's_order": {"agree": 1, "disagree": 0}, "mean_difference": 0.02, "mean_absolute_difference_as_percent_of_the_mean_size": 12.4, "mean_absolute_difference_in_changes_between_members_as_percent_of_their_mean_size": 24.5}}}]}